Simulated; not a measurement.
{"formula": "HfTeSe", "space_group": "C2/m", "property": "infrared spectrum", "method": {"name": "r²SCAN+rVV10, from the harmonic vibrations at Γ and the Born charges, with the response to a field in r²SCAN", "program": "dft", "known_error": "In our tests of r²SCAN on 200 measured infrared and Raman lines of 41 crystals, half of the frequencies were within 1.6% and nine in ten within 7%, soft ones worst, but no intensity was compared with a measurement."}, "notes": ["By symmetry, the optical modes are 6Ag + 3Bg, seen in Raman spectra alone; and 2Au + 4Bu, seen in infrared spectra alone.", "Only a few kinds of bond are examined in naming a mode's motion, so it may also stretch others.", "The lines are at their harmonic, transverse frequencies. Stability away from Γ wasn't calculated. Intensities are areas, averaged over directions and for a mole of the formula as it's written. A relative one has the largest as 100, and is null where symmetry forbids the line. Brackets give the direction of the field that is absorbed. Only the main shares of the kinetic energy are given."], "caution": "Some of these results are doubtful; see the notes after them.", "values": {"infrared_active_lines": 6, "strongest_line_cm-1": null}, "structure": {"cell": {"a": 14.508, "b": 3.871, "c": 6.683, "beta": 115.22}, "sites": [["Hf", "4i", 0.2502, 0, 0.2592], ["Te", "4i", 0.1137, 0, 0.7936], ["Se", "4i", 0.3649, 0, 0.6938]], "relaxed_in": "r²SCAN+rVV10", "starting_structure": "a calculated one from the Alexandria database"}, "ground_state": {"method": "r²SCAN+rVV10", "program": "dft", "energy_above_hull_meV_per_atom": 4, "magnetic_order": "none"}, "notes_on_the_results": {"notes": ["In r²SCAN+rVV10 the gap is only 0.07 eV, under our limit of 0.1 eV, below which the response to a field may not be converged. So the spectrum's numbers are only as calculated, and none but the number of lines counts as a value.", "The Born charges, as means over directions and each element's atoms, are 5.33 for Hf, −2.45 for Te and −2.89 for Se. A line's dipole needn't follow from the mean Born charges, since their principal values run from 1.67 to 7.22 for Hf, from −3.36 to −0.79 for Te and from −3.91 to −0.89 for Se.", "The highest longitudinal wave lies at 212 cm⁻¹.", "Spin–orbit coupling closes the gap in r²SCAN+rVV10, so these values, which leave it out, may be far off.", "The remaining notes are on the crystal's structure and ground state.", "In r²SCAN+rVV10, a gap as narrow as this crystal's is often half the real one, or less.", "Spin–orbit coupling takes the ground state's density of states at the Fermi level from 0.00 to 0.04 per eV per atom."]}, "run_times": {"this_property": ["r²SCAN+rVV10 finite-difference Γ-point phonons with their ground state (6 atoms, 240 k-points): 2.3 min on 16 vCPUs (Intel Xeon).", "r²SCAN DFPT permittivity and Born charges with their ground state (6 atoms, 240 k-points, further k-points of its own for the field's response): 70 s on 16 vCPUs (AMD EPYC).", "Together these used 56 vCPU-minutes."]}}